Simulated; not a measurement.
{"formula": "Rb2Np3O8(TeO3)2", "space_group": "P-1", "property": "refractive index and optical absorption", "method": {"name": "r²SCAN by independent particles, moved to HSE06's gap, without excitons, local fields, phonons or spin–orbit coupling", "program": "dft", "known_error": "We have no test on magnets, and in our tests on 54 other crystals with direct gaps over 1.2 eV, it missed the refractive index measured below the gap by 3% on average."}, "notes": ["Spin–orbit coupling, which is left out, splits a partly filled f shell, and may change the gap and this spectrum markedly.", "The onsets share the error of HSE06's gap. We have no test on such magnets, and in our tests on four magnetic dioxides of actinides HSE06 missed the measured gap by 0.3 eV on average.", "The remaining notes are on the crystal's structure and ground state.", "A partly filled 5f shell has several states in r²SCAN, and a calculation can end in one that is up to 0.1 eV per atom above the lowest, with another gap and another ranking of the magnetic orders.", "The ground state's moments on neptunium are the spins alone, without the orbital moments that spin–orbit coupling brings. The real moments on neptunium, and their order, may be quite different, or they may vanish.", "r²SCAN puts the filled 5f levels of neptunium too high and the empty ones too low, so the real gap may be much wider than r²SCAN's, as it was by 1.5 to 2 eV in our tests of three dioxides.", "With spin–orbit coupling a gap in r²SCAN is usually too narrow, so it needn't be nearer the real one than the gap without.", "r²SCAN can choose the wrong magnetic order, or give one to a crystal that really has none."], "caution": "The crystal's structure or ground state is in some doubt; see the notes after the results.", "values": {"refractive_index_at_long_wavelengths": 1.87, "electronic_permittivity": 3.5, "refractive_index_at_589_nm": 1.91, "refractive_index_at_589_nm_by_polarisation": {"at 3° from c": 1.85, "at 40° from b": 1.92, "at 24° from a": 1.97}, "birefringence_at_long_wavelengths": 0.101, "birefringence_at_589_nm": 0.115, "abbe_number": 27, "onset_of_direct_absorption_at_1_per_μm_eV": 3.74, "onset_above_band_gap_eV": 0.37, "onset_of_direct_absorption_at_10_per_μm_eV": 4.6, "direct_absorption_at_589_nm_per_μm": 0, "efficiency_of_an_ideal_solar_cell_0.5_μm_thick_by_direct_absorption_percent": 0.5}, "structure": {"cell": {"a": 6.953, "b": 7.148, "c": 8.223, "alpha": 106.38, "beta": 100.58, "gamma": 99.42}, "sites": [["Rb", "2i", 0.2921, 0.6153, 0.1715], ["Np", "1a", 0, 0, 0], ["Np", "2i", 0.4021, 0.8263, 0.7679], ["Te", "2i", 0.1513, 0.3169, 0.4772], ["O", "2i", 0.03, 0.7794, 0.7443], ["O", "2i", 0.0396, 0.2077, 0.9173], ["O", "2i", 0.1947, 0.5899, 0.4958], ["O", "2i", 0.3189, 0.9921, 0.031], ["O", "2i", 0.3668, 0.2645, 0.3794], ["O", "2i", 0.3855, 0.0294, 0.6844], ["O", "2i", 0.4031, 0.6126, 0.8429]], "relaxed_in": "r²SCAN", "starting_structure": "a guess, made by putting other elements into another crystal's structure, and relaxing or resizing it with learned potentials"}, "ground_state": {"method": "r²SCAN", "program": "dft", "energy_above_hull_meV_per_atom": 0, "magnetic_order": "antiferromagnetic"}, "notes_on_the_results": {"notes": ["Every transition is moved up by 2.25 eV, which makes the least direct gap 3.38 eV, as in HSE06. That is also its band gap, to within 0.02 eV.", "The transition across r²SCAN's least direct gap is forbidden or nearly so: its Kane energy 2|p|²/m is under 0.01 eV. No transition at that point up to 3.0 eV higher has a mean Kane energy of 1 eV.", "Direct absorption that is under 1 per μm, but can still matter in a thick piece, begins at the least direct gap of 3.38 eV.", "Some polarisation reaches 1 per μm at 3.72 eV, and at 4.82 eV all of them do, a spread of 1.10 eV. The first polarisation lies nearly perpendicular to the bc plane and the last at 24° from b, 88° apart. In between, the strongest absorption falls back to 1.0 per μm, at 4.08 eV.", "Up to 10 eV, the mean ε₂, smoothed by 0.1 eV, has peaks of 2.4 at 4.9 eV, 3.0 at 8.4 eV and 3.3 at 9.1 eV.", "The shift exceeds the gap that it corrects, so the strength of the absorption near the edge is uncertain. Where that absorption is strong, the index is uncertain too, even at long wavelengths. In a magnet one shift for all transitions is crude, and those within an ion's own shell, which colour many such crystals, are missing. Local fields, which are strong in a molecule or a molecular ion, would lower the index most along its bonds, and can halve the birefringence. With Np, spin–orbit coupling could lower the edge by anything from almost nothing to about 1.2 eV, and no value from this spectrum is corrected for that. If p, d or f levels of Np and Te form a band edge, spin–orbit coupling mixes them, which can brighten a weak or forbidden transition, though not one that parity forbids, and can shrink the spread between polarisations. r²SCAN misplaces the f levels of Np, so the transitions from or to them are unreliable.", "The remaining notes are on the crystal's structure and ground state.", "The ground state's band edges weren't searched for again with spin–orbit coupling, so its gap with that may be too wide."]}, "run_times": {"this_property": ["HSE06 single point with band energies, 2 runs (42 atoms, 12 k-points, bands at 6 k-points, spin-polarised): 26 to 27 min each on 32 vCPUs (Intel Xeon).", "PBEsol+U single point, 2 runs (42 atoms, 4 k-points, spin-polarised): 40 to 79 s each on 4 vCPUs (Intel Xeon).", "PBEsol+U search for the lowest filling of the orbitals (42 atoms, 4 k-points, spin-polarised, light settings): 4.5 min on 4 vCPUs (Intel Xeon).", "r²SCAN single point with independent-particle optics, 2 runs (42 atoms, 60 k-points, spin-polarised): 6.1 min (1 k-point for the optics, 129 empty bands) and 2.4 h (220 empty bands, k·p interpolation between the k-points) on 16 vCPUs (Intel Xeon).", "Together these used 69 vCPU-hours."]}}